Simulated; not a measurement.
{"formula": "YCo4B", "space_group": "P6/mmm", "property": "surface energy and work function", "of": {"face": "(1 0 -1 1)", "termination": "half a plane of Y, with Co at 0.63 Å beneath it as cut"}, "method": {"name": "r²SCAN on a slab", "program": "dft", "known_error": "In our r²SCAN tests on four faces of Fe and Ni, work functions were 0.25 to 1.0 eV too low, and Fe's mean surface energy matched measurement; other magnets' are untested."}, "notes": ["The slab was started in the crystal's magnetic order, and no other was tried at the face.", "The surface stress is rough: in our test on one face of a metal, it went from 0.8 to 1.9 N/m with the mesh and the thickness.", "The moments are sizes, for each element's outermost atoms, however deep those lie. Each is within a sphere whose radius is about 0.4 of its atom's shortest bond, so a change in that bond at the face changes the value by that alone.", "The cut leaves half of one plane on each side, and a face that ends in a whole plane can have very different values.", "The cut breaks 29.9 Y–Co (2.88 to 3.18 Å), 24.9 Co–Co (2.40 to 2.92 Å), 7.5 Y–B (2.85 to 2.92 Å), 5.0 Co–B (2.04 Å) and 2.5 Y–Y (3.38 Å) bonds per nm², for the two new faces together.", "The slab is bare and stoichiometric. A learned potential (PET-OMat) chose its cut and starting positions, from which r²SCAN relaxed it, with its middle held. A reconstruction may have been missed, and no other thickness was tried.", "The remaining notes are on the crystal's structure and ground state.", "r²SCAN puts the magnetic metals Cr, Fe and Co too low in energy beside many of their compounds, so one that has been made can seem unstable, most of all where that element is among its competing phases.", "r²SCAN can give a metal moments that are too large, or that the real one lacks, and can choose the wrong order."], "caution": "The crystal's structure or ground state is in some doubt; see the notes after the results.", "values": {"surface_energy_J_per_m2": 2.18, "work_function_eV": 3.77, "tensile_surface_stress_averaged_over_directions_N_per_m": 0.9, "outer_atoms_move_out_from_slab_middle_A": {"Y": -0.03}, "moment_within_spheres_of_topmost_atoms_μB": {"Co": 1.9}, "their_moment_within_spheres_in_the_crystal_μB": {"Co": 1.92}}, "structure": {"cell": {"a": 5.023, "c": 6.759}, "sites": [["Y", "1a", 0, 0, 0], ["Y", "1b", 0, 0, 0.5], ["Co", "2c", "1/3", "2/3", 0], ["Co", "6i", 0.5, 0, 0.2859], ["B", "2d", "1/3", "2/3", 0.5]], "relaxed_in": "r²SCAN", "starting_structure": "a measured one from the Crystallography Open Database", "slab": {"atoms": 72, "thickness_A": 11.0, "surface_cell": {"a": 4.99, "b": 16.11, "gamma": 89.3}}}, "ground_state": {"method": "r²SCAN", "program": "dft", "energy_above_hull_meV_per_atom": 57, "magnetic_order": "ferromagnetic", "kind_of_order_is_decided_in_this_method": false}, "notes_on_the_results": {"notes": ["Another cut of this face gives 2.19 J/m², as the mean of its two sides.", "The remaining notes are on the crystal's structure and ground state.", "The magnetic order is undecided, since no other order was obtained on this structure.", "A distortion to a lower symmetry strains the crystal by up to 1.4% and shifts atoms by up to 0.03 Å, which is averaged out in the structure that is given."]}, "run_times": {"this_property": ["The learned potential PET-OMat, first guess at the structure, which DFT may not use (12 atoms): 12 s on 4 vCPUs (AMD EPYC).", "The learned potential PET-OMat, screening and relaxations of candidate slabs, 3 runs (at most 96 atoms): from 70 s (1 face) to 3.8 min (12 faces) on 16 vCPUs, summing to 6.3 min.", "r²SCAN relaxation in a fixed cell, 4 runs (spin-polarised, cell with vacuum): from 75 s (24 atoms, 64 k-points, 5 steps) to 7.1 min (72 atoms, 24 k-points, 5 steps) on 16 vCPUs (AMD EPYC), summing to 18 min.", "r²SCAN single point, 8 runs (spin-polarised): from 33 s (12 atoms, 1,210 k-points) to 8.8 min (72 atoms, 44 k-points, cell with vacuum) on 16 vCPUs (AMD EPYC), summing to 21 min.", "Together these used 12 vCPU-hours.", "These runs were for 4 cuts of its faces together."]}}